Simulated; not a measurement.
{"formula": "SrMg2As2", "space_group": "P-3m1", "property": "band gap under pressure", "method": {"name": "r²SCAN+rVV10, from cells of slightly less and more volume with the shape and atoms relaxed, at 0 K", "program": "dft", "known_error": "In our tests of r²SCAN on nine mostly stiff crystals without moments, the gap's dE/d ln V was on average 1.0 eV from the measured one and its dE/dP 7 meV per GPa, though a soft crystal's error per GPa can be many times that."}, "notes": ["The remaining notes are on the crystal's structure and ground state.", "The gap in r²SCAN+rVV10 is typically 20 to 30% too narrow, by our tests."], "caution": "Some of these results are doubtful; see the notes after them.", "structure": {"cell": {"a": 4.402, "c": 7.381}, "sites": [["Sr", "1a", 0, 0, 0], ["Mg", "2d", "1/3", "2/3", 0.3714], ["As", "2d", "1/3", "2/3", 0.7381]], "relaxed_in": "r²SCAN+rVV10", "starting_structure": "a calculated one from the Materials Project"}, "values": {"gap_slope_with_pressure_meV_per_GPa": -16.7, "gap_slope_with_log_volume_eV": 0.89, "least_direct_gap_slope_with_log_volume_eV": -5.08, "hydrostatic_bulk_modulus_GPa": 53.5}, "ground_state": {"method": "r²SCAN+rVV10", "program": "dft", "energy_above_hull_meV_per_atom": 0, "band_gap_eV": 1.69, "magnetic_order": "none"}, "notes_on_the_results": {"notes": ["With 2% less and more volume (steps of 0.02 in ln V), and the shape and atoms relaxed, the pressure changes by +1.11 and −1.03 GPa, which is a bulk modulus of 53.5 GPa. Each 1% of volume changes a by 0.32% and c by 0.37%.", "The r²SCAN+rVV10 gap changes by −19 meV when squeezed and by +17 meV when stretched, so dE/d ln V is 0.89 eV and dE/dP is −16.7 meV per GPa.", "The least direct gap changes by +101 meV when squeezed and by −102 meV when stretched, so its dE/d ln V is −5.08 eV and its dE/dP is 95.1 meV per GPa.", "A slope of under 1 eV in the volume is within the method's error, so even its sign is unsure."]}, "run_times": {"this_property": ["r²SCAN+rVV10 relaxation in a fixed cell, 3 runs (5 atoms, 375 k-points): from 6 s (1 step) to 14 s (3 steps) on 4 vCPUs (AMD EPYC), summing to 32 s.", "r²SCAN+rVV10 relaxation in a fixed cell, 2 runs (5 atoms, 375 k-points): 6 s (3 steps) and 7 s (1 step) on 16 vCPUs (AMD EPYC).", "r²SCAN+rVV10 single point with band energies, 3 runs (5 atoms, bands at 47 k-points): from 4 s (108 k-points) to 9 s (75 k-points) on 4 vCPUs (AMD EPYC), summing to 17 s.", "Together these used 6.7 vCPU-minutes."]}}